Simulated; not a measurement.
{"formula": "BiRhRuO6", "space_group": "P4_2nm", "property": "band gap", "method": {"name": "HSE06, without phonons or spin–orbit coupling", "program": "dft", "known_error": "In our one test on a magnet of a 4d or 5d metal HSE06's gap was about 2 eV wider than the measured one, and in 44 magnetic insulators of 3d metals it missed by 0.7 eV on average."}, "notes": ["Whether the gap is direct is judged in the zone of the magnetic cell, which is twice as large as the crystal's primitive cell and folds its bands.", "Spin–orbit coupling, which is left out, may narrow or close this gap.", "In our tests on 266 insulators with bismuth, it took 0.45 eV off the gap in the median, and up to 1.7.", "HSE06 with spin–orbit coupling isn't set up here for magnets.", "The remaining notes are on the crystal's structure and ground state.", "Without a U, r²SCAN can turn an insulating oxide or halide with moments into a metal.", "The magnetic orders were compared without spin–orbit coupling, which is strong on Ru, and can change which is lowest.", "r²SCAN can give a metal moments that are too large, or that the real one lacks, and can choose the wrong order."], "caution": "Some of these results are doubtful; see the notes after them.", "structure": {"cell": {"a": 4.688, "c": 9.649}, "sites": [["Bi", "2a", 0, 0, 0], ["Rh", "2a", 0, 0, 0.3318], ["Ru", "2a", 0, 0, 0.668], ["O", "4c", 0.1758, 0.1758, 0.5018], ["O", "4c", 0.1975, 0.1975, 0.8192], ["O", "4c", 0.2022, 0.2022, 0.1754]], "relaxed_in": "r²SCAN", "starting_structure": "a calculated one from the Alexandria database"}, "values": {"band_gap_eV": 0.8, "gap_type": "direct", "least_direct_gap_eV": 0.8, "band_gap_with_spin_orbit_eV": null}, "ground_state": {"method": "r²SCAN", "program": "dft", "energy_above_hull_meV_per_atom": 80, "band_gap_eV": 0.0, "band_gap_with_spin_orbit_eV": 0.0, "magnetic_order": "antiferromagnetic"}, "notes_on_the_results": {"notes": ["HSE06 can hold up moments and open a false gap in a compound of a 4d or 5d metal that is really a metal, as many ruthenates and molybdates are.", "The structure was relaxed as a metal's, since r²SCAN leaves it no gap."]}, "run_times": {"this_property": ["HSE06 single point with band energies, 3 runs (36 atoms, 32 k-points, spin-polarised): from 1.9 min (bands at 5 k-points) to 3.2 min (bands at 2 k-points) on 32 vCPUs (Intel Xeon), summing to 8.3 min.", "PBEsol+U single point, 6 runs (36 atoms, 9 k-points, spin-polarised): 12 to 30 s each on 4 vCPUs (Intel Xeon), summing to 2.2 min.", "PBEsol+U search for the lowest filling of the orbitals (36 atoms, 9 k-points, spin-polarised, light settings): 76 s on 4 vCPUs (Intel Xeon).", "Together these used 4.7 vCPU-hours."]}}